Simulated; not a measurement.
{"formula": "Ca2InOsO6", "space_group": "P2_1/c", "property": "electric field gradients and quadrupole couplings", "method": {"name": "r²SCAN", "program": "dft", "known_error": "These runs use the DFT code's usual PAW data, as the ground state did."}, "notes": ["The gradients are for atoms at rest. Vzz is the tensor's principal value of largest size. A coupling is the size of eQVzz/h, for the isotope's tabulated quadrupole moment Q (Stone, IAEA, INDC(NDS)-0833, 2021). A site's number counts its element's sites in the structure's order.", "Spin–orbit coupling is left out, which can move the gradients at and beside In and Os. In our tests it moved some heavy elements' by next to nothing, and Bi's in Bi₂Se₃ by over half.", "We haven't compared a gradient at Os with measurement, so the known error doesn't cover it.", "The gradients are those of the magnetic state, whose order, uneven filling of the orbitals or slight distortion can give a site a gradient or an asymmetry that the structure's symmetry forbids. Where it makes a site's atoms differ, the largest is given. An NQR line leaves out the hyperfine field of that order, which would split it.", "The gradient at Os depends on how its open d shell is filled, which spin–orbit coupling, left out here, can change. In our tests on four salts of Fe with nearly degenerate d orbitals, the splittings were mostly 1.6 to 3 times too large.", "The remaining notes are on the crystal's structure and ground state.", "With spin–orbit coupling a gap in r²SCAN is usually too narrow, so it needn't be nearer the real one than the gap without.", "The magnetic orders were compared without spin–orbit coupling, which is strong on Os, and can change which is lowest.", "r²SCAN can choose the wrong magnetic order, or give one to a crystal that really has none."], "caution": "Some of these results are doubtful; see the notes after them.", "structure": {"cell": {"a": 5.476, "b": 5.691, "c": 9.564, "beta": 124.81}, "sites": [["Ca", "4e", 0.2646, 0.0584, 0.7487], ["In", "2a", 0, 0, 0], ["Os", "2d", 0.5, 0, 0.5], ["O", "4e", 0.1559, 0.0402, 0.2623], ["O", "4e", 0.2607, 0.6887, 0.0523], ["O", "4e", 0.376, 0.2128, 0.0588]], "relaxed_in": "r²SCAN", "starting_structure": "a calculated one from the Materials Project"}, "values": {"sites": {"Ca": {"Vzz_1e21_V_per_m2": -2.6, "asymmetry": 0.36, "isotope": "43Ca", "quadrupole_coupling_size_MHz": 2.56, "highest_NQR_line_MHz": 0.542}, "In": {"Vzz_1e21_V_per_m2": -2.4, "asymmetry": 0.55, "isotope": "115In", "quadrupole_coupling_size_MHz": 44.7, "highest_NQR_line_MHz": 7.27}, "Os": {"Vzz_1e21_V_per_m2": -2.48, "asymmetry": 0.88, "isotope": "189Os", "quadrupole_coupling_size_MHz": 51.6, "highest_NQR_line_MHz": 28.9}, "O1": {"Vzz_1e21_V_per_m2": 8.26, "asymmetry": 0.21, "isotope": "17O", "quadrupole_coupling_size_MHz": 5.12, "highest_NQR_line_MHz": 1.52}, "O2": {"Vzz_1e21_V_per_m2": 8.16, "asymmetry": 0.04, "isotope": "17O", "quadrupole_coupling_size_MHz": 5.05, "highest_NQR_line_MHz": 1.52}, "O3": {"Vzz_1e21_V_per_m2": 8.04, "asymmetry": 0.02, "isotope": "17O", "quadrupole_coupling_size_MHz": 4.98, "highest_NQR_line_MHz": 1.49}}}, "ground_state": {"method": "r²SCAN", "program": "dft", "energy_above_hull_meV_per_atom": 0, "magnetic_order": "antiferromagnetic"}, "notes_on_the_results": {"notes": ["By Löwdin's projections in the DFT code, Os's d orbitals hold 5.70 electrons, and dxy + dx²−y² − (dxz + dyz)/2 − dz² is −0.01, with z along the axis of Vzz. These counts move charge from anions to cations, so they compare only between sites with like neighbours, and to about 0.03 electron. A positive imbalance makes Vzz more positive, but uneven p orbitals, which aren't counted, often outweigh it.", "Where the asymmetry is near 1, Vzz's sign and axis say little.", "The remaining notes are on the crystal's structure and ground state.", "The ground state's band edges weren't searched for again with spin–orbit coupling, so its gap with that may be too wide.", "Without a U, the gap in r²SCAN of a compound with moments on an open d shell can be several times too narrow."]}, "run_times": {"this_property": ["r²SCAN single point with electric field gradients (40 atoms, 96 k-points, spin-polarised): 1.9 min on 16 vCPUs (Intel Xeon).", "r²SCAN single point (40 atoms, 96 k-points, spin-polarised): 80 s on 16 vCPUs (AMD EPYC).", "Together these used 51 vCPU-minutes."]}}